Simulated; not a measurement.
{"fragment": "MoCp(CO)2(NO)", "formula": "MoC7H5NO3", "covered_by": "H*, 18 in the cell, or 10.8 a nm²", "abbreviations": {"Cp": "cyclopentadienyl, C5H5"}, "face": "Mo(321)", "about": "Part of a network of reactions for the thermal atomic layer deposition of Mo on itself. The slab was cut from the crystal at rev-vdW-DF2's lattice (a = 3.149 Å), and is 8.2 Å thick, with its lowest 45% of atoms held. It has narrow (110) terraces, between close-packed steps. In rev-vdW-DF2's tests of this slab with Cl, CO and an adatom, a finer k-mesh than the energies' moved an energy of adsorption by up to 0.02 eV (0.9%), a wider cell (where the site was the same) by 0.010 eV (0.5%), and more held layers by 0.007 eV (0.4%), where the percentages are of those energies' mean size.", "method": "Plane-wave PAW DFT in our DFT code. rev-vdW-DF2 made the structures and vibrations, from starts that learned potentials proposed, and r²SCAN+rVV10, optB88-vdW and RPBE are single points on those structures. optB88-vdW is close kin to rev-vdW-DF2, so their agreement shows little. RPBE has no dispersion, so it binds large fragments too weakly, to the slab and to each other. A star marks what is adsorbed. Energies are electronic, with no zero-point energy unless they say so. PET-MAD ran with D3 dispersion. The slab is Mo99, with its lowest 45 atoms held, in a cell of 1.67 nm² by 25 Å, with a dipole correction. Its k-mesh is 2×2 shifted for structures and 2×2 shifted for energies, which are extrapolated from a Gaussian smearing of 0.2 eV. Each energy had a search for lower electronic states. rev-vdW-DF2's also tested for a magnet, and the other methods have spin only where it found one. In a bond or a structure the slab's atoms are marked (s) and the layer's (l), and z is from the slab's highest atom under the layer alone. Atoms count as bonded within 1.22 times the sum of their covalent radii plus 0.1 Å, and hollows of different stacking aren't told apart. Wavenumbers are with the slab held still, so by the reduced mass the stretch of a bond to one of its atoms is too low, by up to about half where that atom is much the lighter. The layer is held still too, so the stretch of a heavy atom's bond to one of its light atoms can be several times too low. The layer's copies are spectators, and whatever the equation names is added to them. Every structure has that same count, which stay whole on the slab but are arranged anew, and its energy is taken against the layer alone, as its own search arranged it, which needn't be the lowest way. What is added can squeeze the spectators into the rest of a small cell, which can cost more than on a wide face at this coverage. Only a metal atom that is added, bare or in a complex, may bond to spectators, and not if one of its ligands is their like. Any other bond to one counts as another species, and so as another step. Whether such a layer would form, or last at a process's temperature, isn't tested here.", "the_layer_alone_in_rev-vdW-DF2": {"copies_by_their_bonds": {"H to 2 Mo": 9, "H to 3 Mo": 9}}, "known_errors": ["Against 9 binding energies of H, O and small molecules on Ru, Rh and Ir, derived from measurements, the mean absolute error was 0.33 eV (29% of the mean size) in rev-vdW-DF2, 0.49 (43%) in r²SCAN+rVV10, 0.33 (29%) in optB88-vdW and 0.29 (25%) in RPBE. In rev-vdW-DF2, all of them were too strong. RPBE's error is mostly that of NH₃ and two alkanes, which it binds too weakly or not at all. In rev-vdW-DF2, 7 differences between them of over 0.2 eV (0.61 on average) were 25% off, and 100% had the right sign. So rev-vdW-DF2 missed our pass mark (0.2 eV and 25%, with differences under 50% off and 85% right in sign). Trends between faces are barely tested. No measured case had a halogen, a precursor or a large ligand, or was on Mo or a compound.", "In all 26 whole reactions that were checked against tabulated enthalpies (of metal halides, carbonyls and RuO₄), all four methods put the way from the gaseous precursor to the film too far uphill, by a mean 1.6 to 1.9 eV a molecule (47% to 57% of the mean size). Their spread doesn't show this error, and how it's shared among the steps is unknown.", "That check is of clean faces. Among spectators only two values were checked, water's binding among O on Ru and CO's barrier to burning among O on Rh (with 0.44 of a layer, against the measured 0.5), and the mean absolute error was 0.18 eV (20% of the mean size) in rev-vdW-DF2, 0.33 (37%) in r²SCAN+rVV10, 0.18 (21%) in optB88-vdW and 0.27 (30%) in RPBE. These are too few for a pass.", "A lower arrangement may exist. A fragment that is no step's reactant has seldom had such a start.", "Of 161 random states and tops on covered faces, a search twice as long from another seed found one lower by over 0.1 eV for 29 (18%), by 1.12 eV at most, and only a higher one for 25. It found one for 1 of the 2 that had none.", "In 14 random cases with no spin in the narrower cells, VASP's r²SCAN+rVV10 gave the saddles' heights over their two ends within 0.008 eV of this program's on average (1.0% of their mean size), and 0.04 eV at worst."], "search": "The learned potential PET-MAD relaxed 56 starts, and then 32 changes to the lowest. The starts brought the free molecule down onto the layer or into a hole in it, or took its poses from the clean face, so a lower form may lie behind a barrier. Another learned potential relaxed the lowest again. DFT relaxed 4 of the proposed structures.", "reaction": "MoCp(CO)2(NO)(g) → MoCp(CO)2(NO)*", "its_energy_eV": {"covered": {"rev-vdW-DF2": -4.78, "r²SCAN+rVV10": -5.3, "optB88-vdW": -4.4, "RPBE": -1.41, "range": "3.89 eV, 98% of their mean size (0.90 eV without RPBE)", "signs": "agree"}, "clean": {"rev-vdW-DF2": -6.31, "r²SCAN+rVV10": -7.08, "optB88-vdW": -6.07, "RPBE": -3.28}}, "rise_from_the_clean_face_eV": {"rev-vdW-DF2": 1.53, "r²SCAN+rVV10": 1.77, "optB88-vdW": 1.67, "RPBE": 1.87, "range": "0.34 eV, 20% of their mean size (0.24 eV without RPBE)", "signs": "agree"}, "entrance": "PET-MAD pressed the molecule through the layer onto the slab and lifted it off in several ways, and DFT relaxed only the highest point of the lowest one or two, with the height of its centre held and springs that keep its bonds from stretching far, which can raise it. A point whose layer then moved by over 0.8 Å is passed over, so the easiest way in may be lower. It lay 3.6 Å from the slab, and at -0.45 eV against the free molecule in rev-vdW-DF2. So no clear barrier over the gas was seen, but the potential may hide one further in.", "in_rev-vdW-DF2": {"bonded": "Mo to 5 Mo; C to 3 Mo; O to 2 Mo (×2); C to 4 Mo; O to 3 Mo; N to 3 Mo", "bonded_on_the_clean_face": "Mo to 5 Mo; C to 3 Mo; O to 2 Mo (×3); C to 4 Mo; N to 3 Mo", "bonds_to_the_slab_Å": {"Mo1–Mo(s)": [2.93, 2.94, 2.96, 3.03, 3.08], "C12–Mo(s)": [2.12, 2.17, 2.33], "O13–Mo(s)": [2.19, 2.2], "C14–Mo(s)": [2.19, 2.21, 2.37, 2.45], "O15–Mo(s)": [2.16, 2.41, 2.53], "N16–Mo(s)": [2.04, 2.08, 2.52], "O17–Mo(s)": [2.12, 2.31]}, "own_bonds_Å": {"Mo1–C2": 2.34, "Mo1–C4": 2.33, "C2–C4": 1.43, "Mo1–C6": 2.33, "C4–C6": 1.43, "Mo1–C8": 2.35, "C6–C8": 1.42, "Mo1–C10": 2.35, "C2–C10": 1.43, "C8–C10": 1.43, "Mo1–C12": 2.21, "C12–O13": 1.4, "Mo1–C14": 2.09, "C14–O15": 1.4, "Mo1–N16": 2.09, "N16–O17": 1.44}, "bader_charge_e": -3.21, "bader_charges_e": {"Mo1": 1.24, "C2": -0.13, "C4": -0.12, "C6": -0.1, "C8": -0.11, "C10": -0.13, "C12": -0.35, "O13": -1.04, "C14": -0.42, "O15": -1.04, "N16": -0.75, "O17": -0.69}, "work_function_eV": {"the_layer_alone": 5.09, "with_it": 4.42}, "wavenumbers_cm-1": "50 74 88 143 151 168 222 266 270 317 324 333 344 354 360 373 381 395 402 505 521 545 552 586 588 597 747 804 814 819 824 842 879 893 919 935 991 999 1045 1053 1107 1243 1344 1351 1408 1413 3126 3137 3144 3150 3158", "to_the_nearest_spectators_Å": ["O15–H(l) 2.51", "O17–H(l) 2.63", "N16–H(l) 2.68"], "structure_Å": "Mo1 0.00 0.00 1.24; C2 -0.28 -1.42 3.08; H3 -0.55 -2.47 2.97; C4 -1.19 -0.33 3.21; H5 -2.28 -0.40 3.18; C6 -0.43 0.86 3.37; H7 -0.84 1.86 3.45; C8 0.95 0.52 3.33; H9 1.79 1.21 3.38; C10 1.05 -0.89 3.14; H11 1.97 -1.47 3.10; C12 1.94 0.63 0.39; O13 3.09 0.44 1.16; C14 -1.35 -1.23 0.21; O15 -2.59 -1.81 0.47; N16 -1.00 1.77 0.73; O17 -1.92 2.63 1.43; Mo(s) 0.13 -0.63 -1.65; Mo(s) -1.93 0.83 -0.82; Mo(s) 0.55 2.23 -0.58; Mo(s) 2.50 -1.40 0.10; Mo(s) 0.23 -2.73 -0.06; Mo(s) 2.52 0.74 -1.70; Mo(s) 4.91 0.16 -0.03; Mo(s) -2.25 -2.01 -1.65; Mo(s) -4.33 -0.44 -0.74; Mo(s) -2.24 -4.14 -0.05; Mo(s) -1.47 4.13 0.01; Mo(s) -3.80 2.60 0.07; H(l) -5.02 -2.22 -0.01; H(l) -3.51 4.43 0.36; H(l) -3.46 0.75 0.47"}, "doubts": ["Some of these results are doubtful; see the notes after them."], "notes_on_the_results": {"doubts": ["In rev-vdW-DF2 1 of 4 starts of MoCp(CO)2(NO)* didn't stay as they were. The lowest of those became MoCpN(CO)2* + O*, 2.82 eV below the given state, which may be short-lived.", "On PET-MAD 11 of 64 starts of MoCp(CO)2(NO)* on the clean face broke up, so it may split as it lands. Its state is only the lowest that stayed whole."]}, "run_times": ["a search for a fragment's layers with the learned potential PET-MAD (139 atoms): 1,909 s on 16 vCPUs (AMD EPYC).", "anneals by molecular dynamics, and relaxations with a learned potential, and not DFT (117 atoms): 124 s on one shared H100.", "relaxations with a learned potential, and not DFT, 2 runs (117 to 134 atoms): 2 s each on one shared H100.", "rev-vdW-DF2 relaxation of a slab in our DFT code, 8 runs (117 to 134 atoms): 101 to 1,104 s each on 16 vCPUs (AMD EPYC, Intel Xeon).", "rev-vdW-DF2 single point on a slab in our DFT code, with a search for lower electronic states, 7 runs (117 to 134 atoms): 66 to 1,465 s each on 16 vCPUs (AMD EPYC, Intel Xeon).", "a search for a fragment's poses with the learned potential PET-MAD (116 atoms): 891 s on 16 vCPUs (AMD EPYC).", "a search for a fragment's poses among spectators with the learned potential PET-MAD (134 atoms): 1,571 s on 16 vCPUs (AMD EPYC).", "r²SCAN+rVV10 single point on a slab in our DFT code, with a search for lower electronic states, 4 runs (117 to 134 atoms): 314 to 652 s each on 16 vCPUs (AMD EPYC, Intel Xeon).", "optB88-vdW single point on a slab in our DFT code, with a search for lower electronic states, 4 runs (117 to 134 atoms): 72 to 104 s each on 16 vCPUs (AMD EPYC, Intel Xeon).", "RPBE single point on a slab in our DFT code, with a search for lower electronic states, 4 runs (117 to 134 atoms): 68 to 104 s each on 16 vCPUs (AMD EPYC, Intel Xeon).", "rev-vdW-DF2 force constants of an adsorbate by finite differences in our DFT code, 3 runs (134 atoms): 2,384 to 4,573 s each on 16 vCPUs (Intel Xeon).", "rev-vdW-DF2 relaxation with a molecule's height held in our DFT code, with the learned potential PET-MAD choosing the steps, 2 runs (134 atoms): 1,082 to 1,146 s each on 16 vCPUs (AMD EPYC, Intel Xeon)."]}